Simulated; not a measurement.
{"formula": "FePd3", "space_group": "Pm-3m", "property": "surface energy and work function", "of": {"face": "(1 0 0)", "terminations": ["FePd, with 2 Pd at 1.93 Å beneath it as cut", "2 Pd, with FePd at 1.93 Å beneath it as cut"]}, "method": {"name": "r²SCAN on a slab", "program": "dft", "known_error": "In our r²SCAN tests on four faces of Fe and Ni, work functions were 0.25 to 1.0 eV too low, and Fe's mean surface energy matched measurement; other magnets' are untested."}, "notes": ["The slab was started in the crystal's magnetic order, and no other was tried at the face.", "The surface stress is rough: in our test on one face of a metal, it went from 0.8 to 1.9 N/m with the mesh and the thickness.", "The moments are sizes, for each element's outermost atoms, however deep those lie. Each is within a sphere whose radius is about 0.4 of its atom's shortest bond, so a change in that bond at the face changes the value by that alone.", "The cut breaks 26.8 Fe–Pd (2.73 Å) and 26.8 Pd–Pd (2.73 Å) bonds per nm², for the two new faces together.", "The slab's two sides differ, so its energy and stress are their means, and any pair of numbers is in the order of the terminations.", "The slab is bare and stoichiometric. A learned potential (PET-OMat) chose its cut and starting positions, from which r²SCAN relaxed it, with its middle held. A reconstruction may have been missed, and no other thickness was tried.", "The remaining notes are on the crystal's structure and ground state.", "r²SCAN puts the magnetic metals Cr, Fe and Co too low in energy beside many of their compounds, so one that has been made can seem unstable, most of all where that element is among its competing phases.", "r²SCAN can give a metal moments that are too large, or that the real one lacks, and can choose the wrong order."], "values": {"mean_surface_energy_J_per_m2": 1.85, "work_function_eV": [4.69, 4.76], "mean_tensile_surface_stress_averaged_over_directions_N_per_m": 1.9, "outer_atoms_move_out_from_slab_middle_A": [{"Fe": -0.14, "Pd": 0.05}, {"Pd": -0.05}], "moment_within_spheres_of_topmost_atoms_μB": [{"Fe": 3.57, "Pd": 0.31}, {"Fe": 3.56, "Pd": 0.3}], "their_moment_within_spheres_in_the_crystal_μB": [{"Fe": 3.57, "Pd": 0.35}, {"Fe": 3.57, "Pd": 0.35}]}, "structure": {"cell": {"a": 3.861}, "sites": [["Fe", "1a", 0, 0, 0], ["Pd", "3c", 0, 0.5, 0.5]], "relaxed_in": "r²SCAN", "starting_structure": "a calculated one from the Materials Project", "slab": {"atoms": 12, "thickness_A": 11.6, "surface_cell": {"a": 3.86, "b": 3.86, "gamma": 90.0}}}, "ground_state": {"method": "r²SCAN", "program": "dft", "energy_above_hull_meV_per_atom": 2, "magnetic_order": "ferromagnetic"}, "run_times": {"this_property": ["The learned potential PET-OMat, first guess at the structure, which DFT may not use (4 atoms): 10 s on 4 vCPUs (AMD EPYC).", "The learned potential PET-OMat, screening and relaxations of candidate slabs, 3 runs (at most 96 atoms): from 19 s (1 face) to 69 s (8 faces) on 16 vCPUs, summing to 1.9 min.", "r²SCAN relaxation in a fixed cell, 4 runs (spin-polarised, cell with vacuum): from 54 s (20 atoms, 49 k-points, 4 steps) to 7.2 min (32 atoms, 35 k-points, 5 steps) on 16 vCPUs (AMD EPYC), summing to 14 min.", "r²SCAN single point, 5 runs (spin-polarised): from 36 s (20 atoms, 100 k-points, cell with vacuum) to 9.5 min (32 atoms, 70 k-points, cell with vacuum) on 16 vCPUs, summing to 14 min.", "r²SCAN single point, 3 runs (4 atoms, spin-polarised): from 53 s (3,000 k-points) to 2.9 min (3,360 k-points) on 4 vCPUs (AMD EPYC), summing to 4.8 min.", "Together these used 8.3 vCPU-hours.", "These runs were for 4 cuts of its faces together."]}}